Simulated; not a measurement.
{"formula": "Ca3Si5", "space_group": "Fdd2", "property": "band gap", "method": {"name": "HSE06, without phonons or spin–orbit coupling", "program": "dft", "known_error": "In our tests HSE06 closed several narrow gaps, of up to 0.3 eV, and an optical one of 0.75 eV. A zero can also be false where the real crystal has a lower symmetry."}, "structure": {"cell": {"a": 5.846, "b": 17.678, "c": 13.883}, "sites": [["Ca", "8a", 0, 0, 0], ["Ca", "16b", 0.0181, 0.1694, 0.5023], ["Si", "8a", 0, 0, 0.5749], ["Si", "16b", 0.0115, 0.1633, 0.0848], ["Si", "16b", 0.0192, 0.1691, 0.9162]], "relaxed_in": "r²SCAN", "starting_structure": "a calculated one from the Alexandria database"}, "values": {"band_gap_eV": 0.0}, "ground_state": {"method": "r²SCAN", "program": "dft", "energy_above_hull_meV_per_atom": 58, "band_gap_eV": 0.0, "magnetic_order": "none"}, "notes_on_the_results": {"notes": ["The valence and conduction bands overlap, by at least 0.24 eV.", "The remaining notes are on the crystal's structure and ground state.", "Another structure of this formula, one built by analogy with a form of Yb₃Si₅, in space group P-62m, lies 15 meV per atom below the crystal."]}, "run_times": {"this_property": ["HSE06 single point with band energies (16 atoms, 75 k-points, bands at 9 k-points): 34 s on 16 vCPUs (AMD EPYC)."]}}